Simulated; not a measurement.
{"material": "amorphous Zr₅₀La₂₉Hf₂₁ oxide", "family": "amorphous high-κ oxides", "design": {"base": "Zr", "second": "Hf", "second_percent": 21, "third": "La", "third_percent": 29, "fourth": null, "fourth_percent": 0, "nitrogen": 0}, "nominal_atomic_percent": {"Hf": 7.36, "La": 10.16, "O": 64.97, "Zr": 17.51}, "method": "One cell of this glass, which learned potentials quenched from the melt and DFT then relaxed. One cell's values scatter about the glass's. Springs kept the hot anions from pairing. So fast a quench leaves more disorder than a real glass has, and the composition may really crystallise or unmix. VASP then calculated the cells in r²SCAN+rVV10 at one k-point, without spin. A cell counts as relaxed if no force is over 0.15 eV/Å. A learned potential proposes how the ions follow a strain or a field, and directions in which it slides are pinned. That can leave one cell's modulus a fifth too high. The moduli are Voigt's averages, an upper bound. Neighbours are counted within 1.32 times the cation's usual distance to its three nearest anions, and their means are over the cations. The mean bond length averages each kind of bond's median. The formation energy is from the elements' crystals and molecules, whose runs had their own cutoff and k-meshes, with no correction. The electrons' responses are plain r²SCAN's. The spectrum is of independent electrons on a finer mesh, with the empty bands raised by HSE06's shift. Tauc's line is fitted where α is 30,000 to 200,000 per cm, and no gap is given where it ends well below the cells' lowest transitions. The index is at 633 nm, from ε∞ in a finite field, with that spectrum's dispersion.", "check_against_measurements": {"summary": "Against measurements on dense films and bulk glasses of oxides and oxynitrides, this method's mean error, and its root-mean-square error in a change, were: density 1% low and 5% (45 cases); Young's modulus 18% low and 21% (29 cases); index 1% high and 3% (34 cases); dielectric constant κ 3% low and 37% (76 cases); Tauc gap 13% low and 23% (31 cases, and 1 with no value). Over amorphous materials of all sorts, they were 1% high and 2% for 50 bond lengths, and 1% high and 13% for 53 coordination numbers. No formation energy or thermal conductivity was compared.", "properties": {"density": {"bar": "met", "least_change_taken_as_resolved": "12%"}, "Young's modulus": {"bar": "missed, with an error in a change of 21% (23% among films), against a bar of 11% and 64% for predicting no change", "least_change_taken_as_resolved": "26%"}, "refractive index": {"bar": "missed, with an error in a change of 4.1% among films, against a bar of 3.5% and 19% for predicting no change", "least_change_taken_as_resolved": "7%"}, "dielectric constant κ": {"bar": "missed, with an error in a change of 37% (45% among films), against a bar of 15% and 90% for predicting no change", "least_change_taken_as_resolved": "57%"}, "Tauc gap": {"bar": "missed, with an error in a change of 23%, against a bar of 9% and 39% for predicting no change", "least_change_taken_as_resolved": "26%"}, "mean bond length": {"bar": "missed, with an error in a change of 2.7% among films, against a bar of 2% and 22% for predicting no change", "least_change_taken_as_resolved": "4%"}, "mean coordination number": {"bar": "missed, with an error in a change of 13% (15% among films), against a bar of 10% and 69% for predicting no change", "least_change_taken_as_resolved": "17%"}}}, "known_limit": "In the comparison with measurements, five of nine films with much La or Zr had a calculated κ of 1.6 to 1.8 times the measured one, though two of LaLuO₃ had a third too little. So a rise in κ that comes from adding either may not be real.", "atoms_in_the_cell": {"Hf": 7, "La": 10, "O": 63, "Zr": 17}, "density_g_per_cm3": 6.601, "youngs_modulus_gpa": 140.541, "mean_coordination": 6.706, "mean_bond_length_angstrom": 2.243, "formation_energy_ev_per_atom": -3.742, "bulk_modulus_gpa": 117.146, "shear_modulus_gpa": 54.052, "failures": [], "structure_from_the_learned_potential": {"cubic_cell_side_angstrom": 10.935, "positions_angstrom": {"Hf": [[8.267, 3.339, 8.668], [2.851, 9.673, 6.132], [0.723, 7.769, 4.876], [4.816, 3.502, 8.969], [1.19, 4.005, 8.875], [6.695, 5.691, 10.766], [2.033, 0.569, 3.624]], "La": [[3.996, 0.247, 0.839], [10.824, 1.022, 10.829], [0.116, 1.297, 6.763], [4.446, 2.691, 5.2], [10.274, 5.317, 1.013], [9.71, 10.028, 3.181], [5.811, 9.787, 4.707], [4.169, 6.304, 3.991], [3.507, 3.716, 1.515], [0.914, 8.899, 9.06]], "O": [[8.671, 6.644, 10.853], [4.023, 8.035, 5.686], [3.292, 7.719, 9.01], [1.026, 6.21, 8.655], [3.165, 4.858, 8.533], [8.776, 1.652, 9.852], [4.731, 4.915, 10.603], [2.098, 7.472, 3.476], [1.105, 2.038, 8.957], [3.059, 4.206, 3.883], [4.595, 5.242, 6.208], [4.644, 8.34, 2.928], [1.67, 2.145, 5.005], [7.436, 9.825, 0.427], [10.332, 6.314, 5.573], [5.064, 10.815, 9.674], [6.76, 5.874, 4.545], [2.183, 10.748, 10.148], [8.91, 5.683, 2.945], [3.342, 6.152, 1.463], [10.331, 3.013, 1.046], [6.165, 1.244, 4.449], [5.564, 3.415, 2.764], [0.553, 4.011, 6.899], [1.55, 7.595, 0.195], [6.559, 3.417, 6.165], [4.293, 10.001, 7.543], [8.462, 5.022, 7.266], [1.588, 8.178, 6.798], [2.066, 6.027, 5.577], [7.632, 7.565, 6.223], [10.128, 10.36, 7.88], [9.686, 1.291, 4.735], [10.151, 9.561, 10.726], [4.37, 8.793, 0.374], [8.608, 0.953, 2.102], [6.111, 1.568, 0.567], [8.933, 2.281, 7.186], [3.757, 2.314, 10.185], [7.325, 9.593, 8.732], [7.603, 10.789, 6.048], [6.427, 7.686, 10.383], [5.853, 10.571, 2.431], [9.54, 7.763, 8.367], [1.638, 4.556, 10.835], [7.707, 4.305, 0.838], [6.215, 6.37, 1.766], [9.72, 8.878, 5.333], [1.206, 9.904, 4.735], [6.62, 4.749, 8.884], [5.425, 7.104, 7.81], [0.092, 4.132, 3.422], [3.306, 1.694, 2.572], [1.892, 10.853, 7.446], [3.685, 0.066, 4.849], [6.459, 2.212, 8.841], [7.581, 8.583, 3.292], [8.038, 2.997, 3.627], [0.325, 0.885, 2.513], [10.074, 4.338, 9.232], [3.894, 2.341, 7.521], [2.328, 10.106, 2.138], [10.388, 7.82, 3.221]], "Zr": [[8.543, 8.524, 10.151], [7.035, 0.588, 10.01], [6.16, 8.528, 1.57], [7.809, 1.922, 5.533], [6.729, 1.531, 2.446], [2.744, 8.205, 1.753], [3.29, 0.721, 8.673], [7.144, 4.764, 2.802], [3.306, 6.608, 7.176], [8.645, 7.138, 4.373], [8.655, 9.359, 7.011], [1.304, 4.228, 4.943], [10.188, 5.959, 7.58], [9.966, 2.444, 2.938], [6.578, 5.741, 6.69], [5.129, 8.755, 9.111], [2.824, 6.159, 10.39]]}}, "structure_relaxed_by_dft": {"cubic_cell_side_angstrom": 10.935, "positions_angstrom": {"Hf": [[8.259, 3.342, 8.658], [2.843, 9.672, 6.135], [0.717, 7.766, 4.879], [4.821, 3.505, 8.974], [1.196, 4.001, 8.877], [6.7, 5.696, 10.775], [2.037, 0.566, 3.623]], "La": [[3.999, 0.247, 0.835], [10.812, 0.997, 10.815], [0.126, 1.312, 6.764], [4.443, 2.696, 5.186], [10.303, 5.326, 1.023], [9.706, 10.027, 3.179], [5.805, 9.782, 4.703], [4.168, 6.308, 3.994], [3.52, 3.728, 1.516], [0.925, 8.893, 9.066]], "O": [[8.681, 6.623, 10.846], [4.026, 8.044, 5.687], [3.28, 7.718, 9.014], [1.045, 6.208, 8.654], [3.164, 4.854, 8.539], [8.772, 1.655, 9.836], [4.731, 4.92, 10.6], [2.09, 7.478, 3.475], [1.111, 2.035, 8.959], [3.042, 4.21, 3.869], [4.586, 5.225, 6.209], [4.642, 8.349, 2.924], [1.655, 2.154, 4.987], [7.438, 9.833, 0.429], [10.333, 6.299, 5.567], [5.064, 10.824, 9.66], [6.751, 5.884, 4.549], [2.178, 10.748, 10.155], [8.911, 5.69, 2.95], [3.349, 6.155, 1.468], [10.338, 3.009, 1.035], [6.164, 1.24, 4.446], [5.562, 3.426, 2.792], [0.575, 4.009, 6.899], [1.534, 7.577, 0.211], [6.571, 3.414, 6.181], [4.277, 9.987, 7.553], [8.46, 5.027, 7.272], [1.591, 8.169, 6.794], [2.065, 6.026, 5.575], [7.616, 7.582, 6.231], [10.129, 10.373, 7.896], [9.692, 1.277, 4.725], [10.142, 9.553, 10.748], [4.372, 8.791, 0.363], [8.602, 0.956, 2.093], [6.107, 1.566, 0.564], [8.952, 2.301, 7.169], [3.759, 2.32, 10.196], [7.333, 9.599, 8.734], [7.611, 10.786, 6.047], [6.44, 7.688, 10.386], [5.85, 10.569, 2.421], [9.559, 7.765, 8.37], [1.639, 4.555, 10.845], [7.679, 4.286, 0.849], [6.222, 6.375, 1.77], [9.731, 8.864, 5.338], [1.206, 9.903, 4.734], [6.622, 4.756, 8.892], [5.409, 7.09, 7.827], [0.086, 4.139, 3.397], [3.302, 1.693, 2.565], [1.885, 10.848, 7.45], [3.677, 0.082, 4.865], [6.464, 2.22, 8.841], [7.583, 8.587, 3.293], [8.052, 3.006, 3.624], [0.329, 0.875, 2.493], [10.083, 4.356, 9.214], [3.903, 2.346, 7.525], [2.342, 10.101, 2.156], [10.378, 7.813, 3.222]], "Zr": [[8.544, 8.514, 10.153], [7.035, 0.585, 9.999], [6.167, 8.538, 1.57], [7.816, 1.914, 5.53], [6.723, 1.545, 2.443], [2.746, 8.204, 1.753], [3.284, 0.728, 8.675], [7.148, 4.773, 2.809], [3.293, 6.594, 7.175], [8.637, 7.142, 4.38], [8.665, 9.359, 7.018], [1.29, 4.236, 4.929], [10.192, 5.95, 7.587], [9.973, 2.436, 2.926], [6.571, 5.741, 6.696], [5.117, 8.749, 9.112], [2.825, 6.157, 10.392]]}}, "run_times": ["melt and quench on the learned potential PET-MAD-S 1.6 (with VASP's single points, to correct its pressure), 6 runs (97 to 103 atoms): 8,576 to 9,511 s each on 4 vCPUs (AMD EPYC).", "r²SCAN+rVV10 relaxation in VASP, 6 runs (97 to 103 atoms): 381 to 1,513 s each on 16 vCPUs (AMD EPYC, Intel Xeon).", "r²SCAN response to a field in VASP, 4 runs (97 to 103 atoms): 2,295 to 3,594 s each on 16 vCPUs (AMD EPYC).", "r²SCAN+rVV10 force constants in VASP, 4 runs (97 to 103 atoms): 618 to 905 s each on 16 vCPUs (AMD EPYC, Intel Xeon).", "r²SCAN+rVV10 elastic constants in VASP, 6 runs (97 to 103 atoms): 1,549 to 3,043 s each on 16 vCPUs (AMD EPYC, Intel Xeon).", "HSE06 levels in VASP, 4 runs (97 to 103 atoms): 376 to 631 s each on 16 vCPUs (AMD EPYC, Intel Xeon).", "r²SCAN optical spectrum in VASP, 4 runs (97 to 103 atoms): 767 to 1,223 s each on 16 vCPUs (AMD EPYC, Intel Xeon)."]}